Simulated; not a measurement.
{"formula": "Bi6RuO12", "space_group": "P-1", "property": "core-level shift in X-ray photoemission", "of": {"line": "Ru 3d", "reference": "ruthenium, in space group 194"}, "method": {"name": "r²SCAN without spin–orbit coupling, with a core electron lifted to the Fermi level on one atom in a supercell of 76 atoms, and the valence electrons relaxed (ΔSCF). Our own script subtracts the reference crystal's result", "program": "VASP 6.6.1", "known_error": "Our only tests on magnets were ten lines of Fe, Co, Ni, NiO, Co₃Sn₂S₂, CuBi₂O₄ and VN (to which r²SCAN gives moments), of which divalent Cu's lay 1.5 eV below the measured one, and the others from 0.7 below to 0.4 above, while in ionic oxides without moments most lines were about 1 eV too high."}, "notes": ["A positive shift is a higher binding energy than the reference's. The initial-state part is from the level's depth in the ground state, and the screening part is positive where the hole is screened less well than in the reference. Satellites, vibrations and surfaces are left out.", "The level's depth is from the crystal's own cell, and the screening part from two runs of the supercell with the same settings, with the hole and without. There the hole's atom is a species of its own, and the others may have softer PAW files.", "The reference was calculated at its measured structure.", "The remaining notes are on the crystal's structure and ground state.", "Without a U, r²SCAN can turn an insulating oxide or halide with moments into a metal.", "The magnetic orders were compared without spin–orbit coupling, which is strong on Ru, and can change which is lowest.", "r²SCAN can give a metal moments that are too large, or that the real one lacks, and can choose the wrong order."], "caution": "Some of these results are doubtful; see the notes after them.", "structure": {"cell": {"a": 6.677, "b": 6.685, "c": 6.745, "alpha": 98.67, "beta": 101.7, "gamma": 100.15}, "sites": [["Bi", "2i", 0.1476, 0.5865, 0.2908], ["Bi", "2i", 0.2913, 0.1429, 0.5837], ["Bi", "2i", 0.4176, 0.7075, 0.8531], ["Ru", "1a", 0, 0, 0], ["O", "2i", 0.0144, 0.7153, 0.9351], ["O", "2i", 0.0716, 0.9769, 0.2895], ["O", "2i", 0.1747, 0.4158, 0.5426], ["O", "2i", 0.2948, 0.0684, 0.9898], ["O", "2i", 0.4256, 0.5514, 0.1772], ["O", "2i", 0.4412, 0.8003, 0.5583]], "relaxed_in": "r²SCAN", "starting_structure": "a calculated one from the Alexandria database"}, "values": {"binding_energy_from_the_fermi_level_eV": 281.89, "binding_energy_shift_eV": 1.89, "initial_state_part_eV": 1.92, "screening_part_eV": -0.03, "counted_from": "the Fermi level", "reference_counted_from": "the Fermi level"}, "ground_state": {"method": "r²SCAN", "program": "our DFT code", "energy_above_hull_meV_per_atom": 25, "magnetic_order": "antiferromagnetic"}, "notes_on_the_results": {"notes": ["The spins were started in the crystal's antiferromagnetic order. The reference, ruthenium, is calculated with no moments allowed, so any shift includes what the moments themselves do. The calculated moment on Ru, if it is real, would split the line into a multiplet. That is left out, since the level is averaged over both spins, so a spectrum's tallest peak may lie elsewhere.", "A magnetic oxide or halide that has no gap here may be a false metal, whose orbitals can rearrange throughout the supercell once the hole lowers the symmetry, and so make the hole too cheap. A cell of 38 atoms gives the same cost within 0.1 eV, which shows no sign of such a rearrangement. It doesn't tell whether the real crystal has a gap.", "The remaining notes are on the crystal's structure and ground state.", "The crystal's relaxation began in space group R-3 with 19 atoms in the primitive cell, and didn't keep that symmetry.", "Against the structure on which the magnetic orders were first compared, the lowest one's relaxation strains the crystal by up to 2.0% and shifts atoms by up to 0.12 Å."]}, "run_times": {"this_property": ["VASP, r²SCAN ground state with its core levels, 2 runs: 35 s (2 atoms, 9,216 k-points) and 2.4 h (38 atoms, 192 k-points, spin-polarised) on 16 vCPUs (AMD EPYC).", "VASP, r²SCAN ΔSCF core-level binding energy from a ground state and a core-hole run, 3 runs: from 7.2 min (36 atoms, 4×4×4 k-mesh) to 41 min (76 atoms, 24 k-points, spin-polarised) on 16 vCPUs, summing to 64 min.", "Together these used 55 vCPU-hours.", "Its runs, timed or not, include those on its reference."]}}